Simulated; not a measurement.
{"material": "amorphous Hf₅₁Al₃₆Zr₁₃ oxide", "nominal_atomic_percent": {"Al": 12.77, "Hf": 18.09, "O": 64.54, "Zr": 4.61}, "how_its_cells_were_made": "The learned potential PET-MAD-S 1.6 cooled 6 melts of about 100 atoms (starting temperature 4000 to 4500 K) at 88 to 99 K/ps, with its pressure corrected to DFT's, to 45% of their starting temperature, and then to 300 K in a few ps. VASP, in r²SCAN+rVV10 without spin, then relaxed each glass's atoms and volume at 0 K. Springs kept the hot anions from pairing. So fast a quench leaves more disorder than a real glass has, and the composition may really crystallise or unmix.", "cell": "Number 1 of 6. One cell's values scatter about the glass's.", "atoms_in_the_cell": {"Al": 12, "Hf": 18, "O": 64, "Zr": 5}, "structure": {"method": "A learned potential's quench, last relaxed in r²SCAN+rVV10 by our DFT code.", "cubic_cell_side_angstrom": 10.587, "positions_angstrom": {"Al": [[0.69, 9.14, 3.58], [6.55, 0.65, 4.12], [0.12, 2.16, 4.68], [7.37, 5.82, 3.29], [5.19, 2.74, 6.26], [2.34, 4.14, 5.34], [6.85, 2.94, 2.27], [1.83, 6.02, 3.01], [1.28, 5.17, 7.76], [6.74, 8.81, 6.16], [4.52, 9.52, 3.93], [3.64, 3.89, 8.61]], "Hf": [[4.55, 6.26, 5.55], [9.0, 0.88, 1.9], [1.67, 6.29, 0.01], [8.32, 8.46, 1.78], [9.4, 5.31, 9.56], [8.18, 1.36, 7.03], [2.66, 9.16, 0.96], [0.58, 2.15, 9.16], [10.04, 6.06, 4.59], [6.47, 5.58, 0.29], [3.52, 0.89, 9.18], [7.44, 5.23, 6.58], [7.38, 8.07, 9.23], [3.88, 3.51, 0.97], [4.29, 8.21, 8.6], [5.75, 0.01, 1.08], [0.71, 3.41, 1.87], [4.7, 6.96, 2.52]], "O": [[9.86, 0.87, 8.45], [7.64, 1.84, 3.39], [0.79, 5.19, 5.97], [2.28, 4.78, 1.55], [7.09, 0.91, 8.68], [7.77, 4.14, 10.1], [2.03, 9.95, 2.72], [4.14, 7.83, 4.32], [3.69, 10.0, 7.8], [5.54, 4.54, 6.32], [6.12, 9.59, 4.75], [9.16, 8.69, 8.65], [8.67, 7.07, 3.26], [5.13, 3.05, 2.35], [0.97, 9.22, 7.86], [2.93, 7.79, 9.97], [3.5, 10.41, 5.03], [4.89, 1.68, 0.01], [6.6, 7.11, 1.87], [9.24, 7.0, 6.19], [2.67, 7.17, 1.87], [7.3, 10.12, 2.48], [8.24, 4.99, 4.73], [5.09, 4.17, 9.77], [7.41, 4.58, 2.03], [9.55, 2.19, 5.9], [0.39, 6.42, 8.8], [0.66, 9.24, 5.36], [10.2, 2.05, 3.01], [1.35, 0.97, 5.01], [6.41, 1.55, 5.73], [0.03, 3.91, 8.43], [4.26, 9.9, 10.35], [1.94, 1.34, 7.79], [6.88, 9.19, 0.2], [7.52, 3.31, 7.56], [7.25, 1.76, 0.89], [3.79, 2.78, 5.15], [2.99, 5.47, 4.31], [1.78, 0.11, 10.22], [9.23, 10.01, 0.51], [2.58, 5.23, 9.21], [0.28, 5.01, 3.09], [2.48, 2.24, 1.91], [4.98, 0.61, 3.13], [3.71, 7.12, 7.12], [7.92, 6.14, 8.3], [0.82, 7.36, 3.69], [8.38, 6.86, 0.13], [10.36, 2.15, 0.48], [6.46, 7.03, 6.04], [9.74, 9.69, 2.92], [2.78, 4.27, 7.06], [6.18, 8.88, 7.83], [2.66, 2.78, 9.76], [4.7, 5.42, 1.24], [4.57, 9.02, 2.09], [5.7, 5.8, 3.85], [1.51, 3.17, 4.14], [0.05, 4.97, 0.49], [5.67, 7.0, 9.64], [0.74, 8.24, 0.48], [8.23, 9.87, 6.29], [4.66, 2.42, 7.96]], "Zr": [[9.88, 8.74, 6.74], [6.56, 2.59, 9.44], [2.97, 1.49, 3.8], [0.05, 9.59, 9.72], [2.08, 10.35, 6.5]]}}, "density": {"method": "The volume that VASP's r²SCAN+rVV10 gave after the learned potential's quench.", "known_error": "It was 4% from the measured density (root mean square) in 45 oxide glasses and dense films.", "g_per_cm3": 7.02}, "thermal_conductivity": {"method": "Calculated by the harmonic theory of Allen and Feldman, in r²SCAN+rVV10 without spin, by our plane-wave PAW DFT code. That relaxed the cell's atoms again at its volume, to 0.003 eV/Å, and found its force constants by perturbation theory, at 500 eV and Γ. They were interpolated to 4×4×4 wavevectors, with the long-ranged forces of the Born charges. A mode's diffusivity sums its couplings to the others by the heat flux, and we gave that sum's delta function a Gaussian's standard deviation of 1.3 meV, which is four spacings of the lower half of the modes. The modes have Bose–Einstein statistics, and the structure is frozen at every temperature. Anharmonicity, the long free paths of sound waves, any electrons' heat and a film's interfaces are left out.", "known_error": "It usually reads low, and it failed its check on films. For about 55 bulk oxide glasses at room temperature, it gave a median 0.8 of the measured value, and 0.65 to 1.1 for eight in ten. About a quarter of those were measured as diffusivities, which we multiplied by our own heat capacities. For 19 oxide and nitride films the median was 0.8 too, but that range was 0.5 to 1.6, and it predicted the changes between one laboratory's films no better than assuming none. In–Zn and In–Ga–Zn oxides read 0.45 to 0.75, and no oxide of Hf or Zr could be checked. Other temperatures are nearly unchecked, and the cold values can be much lower still, as Si₃N₄'s was at 100 K.", "at_300_k_w_per_m_k": 0.859, "along_x_y_and_z_at_300_k_w_per_m_k": [0.839, 0.864, 0.875], "by_temperature_w_per_m_k": {"100 K": 0.381, "150 K": 0.55, "200 K": 0.684, "250 K": 0.785, "300 K": 0.859, "400 K": 0.954, "500 K": 1.01, "600 K": 1.04}}, "dielectric_response": {"method": "Perturbation theory in r²SCAN+rVV10 by our DFT code, on a shifted 2×2×2 mesh, with the ions' part from the harmonic modes at Γ. One soft mode can dominate that part in a cell.", "known_error": "These weren't themselves checked against measurements. In 356 oxide cells both constants were a median 2% above those of a method in VASP, whose static constant erred by about 25% against measured oxides. That one was 1.6 to 1.8 times too high for five of nine films with much La or Zr, and only 0.4 to 0.6 of the four highest measured constants, those of Nb₂O₅, SrTa₂O₆, LaLuO₃ and a bismuth borate.", "electronic_dielectric_constant": 3.91, "static_dielectric_constant": 16.0, "mean_born_charges_e": {"Al": 2.98, "Hf": 4.87, "O": -2.31, "Zr": 4.86}}, "run_times": ["r²SCAN+rVV10 relaxation, perturbation theory with a field and Allen–Feldman sums in our DFT code (99 atoms): 665 s on 16 vCPUs (AMD EPYC)."]}